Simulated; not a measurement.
{"material": "amorphous Al₅₃Si₄₇ oxynitride with 15% N", "family": "amorphous high-κ oxides", "design": {"base": "Al", "second": "Si", "second_percent": 47, "third": null, "third_percent": 0, "fourth": null, "fourth_percent": 0, "nitrogen": 15}, "nominal_atomic_percent": {"Al": 20.28, "N": 9.26, "O": 52.48, "Si": 17.98}, "method": "One cell of this glass, which learned potentials quenched from the melt and DFT then relaxed. One cell's values scatter about the glass's. Springs kept the hot anions from pairing. So fast a quench leaves more disorder than a real glass has, and the composition may really crystallise or unmix. VASP then calculated the cells in r²SCAN+rVV10 at one k-point, without spin. A cell counts as relaxed if no force is over 0.15 eV/Å. A learned potential proposes how the ions follow a strain or a field, and directions in which it slides are pinned. That can leave one cell's modulus a fifth too high. The moduli are Voigt's averages, an upper bound. Neighbours are counted within 1.32 times the cation's usual distance to its three nearest anions, and their means are over the cations. The mean bond length averages each kind of bond's median. The formation energy is from the elements' crystals and molecules, whose runs had their own cutoff and k-meshes, with no correction. The electrons' responses are plain r²SCAN's. The spectrum is of independent electrons on a finer mesh, with the empty bands raised by HSE06's shift. Tauc's line is fitted where α is 30,000 to 200,000 per cm, and no gap is given where it ends well below the cells' lowest transitions. The index is at 633 nm, from ε∞ in a finite field, with that spectrum's dispersion.", "check_against_measurements": {"summary": "Against measurements on dense films and bulk glasses of oxides and oxynitrides, this method's mean error, and its root-mean-square error in a change, were: density 1% low and 5% (45 cases); Young's modulus 18% low and 21% (29 cases); index 1% high and 3% (34 cases); dielectric constant κ 3% low and 37% (76 cases); Tauc gap 13% low and 23% (31 cases, and 1 with no value). Over amorphous materials of all sorts, they were 1% high and 2% for 50 bond lengths, and 1% high and 13% for 53 coordination numbers. No formation energy or thermal conductivity was compared.", "properties": {"density": {"bar": "met", "least_change_taken_as_resolved": "12%"}, "Young's modulus": {"bar": "missed, with an error in a change of 21% (23% among films), against a bar of 11% and 64% for predicting no change", "least_change_taken_as_resolved": "26%"}, "refractive index": {"bar": "missed, with an error in a change of 4.1% among films, against a bar of 3.5% and 19% for predicting no change", "least_change_taken_as_resolved": "7%"}, "dielectric constant κ": {"bar": "missed, with an error in a change of 37% (45% among films), against a bar of 15% and 90% for predicting no change", "least_change_taken_as_resolved": "57%"}, "Tauc gap": {"bar": "missed, with an error in a change of 23%, against a bar of 9% and 39% for predicting no change", "least_change_taken_as_resolved": "26%"}, "mean bond length": {"bar": "missed, with an error in a change of 2.7% among films, against a bar of 2% and 22% for predicting no change", "least_change_taken_as_resolved": "4%"}, "mean coordination number": {"bar": "missed, with an error in a change of 13% (15% among films), against a bar of 10% and 69% for predicting no change", "least_change_taken_as_resolved": "17%"}}}, "atoms_in_the_cell": {"Al": 21, "N": 9, "O": 54, "Si": 18}, "density_g_per_cm3": 2.949, "youngs_modulus_gpa": 151.135, "mean_coordination": 4.333, "mean_bond_length_angstrom": 1.753, "formation_energy_ev_per_atom": -2.781, "static_dielectric_constant": 7.005, "refractive_index": 1.68, "tauc_gap_ev": 5.801, "bulk_modulus_gpa": 107.907, "shear_modulus_gpa": 59.663, "electronic_dielectric_constant": 2.779, "hse06_gap_between_levels_at_gamma_ev": 4.274, "failures": [], "structure_from_the_learned_potential": {"cubic_cell_side_angstrom": 10.525, "positions_angstrom": {"Al": [[6.299, 3.39, 3.895], [0.301, 2.929, 3.152], [4.026, 6.889, 4.472], [9.549, 5.266, 5.31], [6.723, 6.281, 4.643], [3.087, 8.131, 8.205], [4.312, 1.976, 9.83], [8.817, 1.41, 4.193], [3.587, 10.047, 5.642], [10.047, 4.593, 8.199], [8.823, 0.544, 7.423], [3.355, 4.61, 0.22], [1.896, 1.244, 4.58], [5.506, 7.455, 9.745], [6.57, 1.01, 5.589], [5.349, 5.59, 1.716], [7.844, 8.674, 6.352], [4.841, 9.755, 3.398], [6.313, 4.812, 9.264], [7.128, 3.881, 6.822], [4.252, 2.808, 6.011]], "N": [[0.382, 6.543, 5.509], [8.693, 8.029, 2.127], [3.222, 3.454, 9.402], [1.244, 5.19, 7.841], [2.763, 5.583, 4.063], [4.979, 7.213, 0.906], [0.412, 6.38, 2.667], [3.66, 4.319, 6.788], [1.246, 8.248, 7.644]], "O": [[0.205, 4.383, 4.271], [6.974, 1.797, 4.007], [8.913, 4.483, 6.724], [6.381, 9.387, 2.726], [8.315, 2.836, 0.491], [6.79, 10.108, 6.949], [3.56, 1.568, 0.854], [9.419, 9.467, 6.561], [6.973, 6.431, 9.63], [8.356, 1.437, 5.991], [6.649, 4.115, 2.3], [2.508, 7.771, 1.877], [4.116, 9.696, 1.661], [5.998, 2.13, 10.301], [3.143, 0.516, 3.412], [3.005, 6.847, 6.558], [0.293, 7.813, 0.473], [1.746, 2.527, 7.501], [8.952, 2.997, 3.059], [7.947, 7.358, 7.419], [5.467, 6.272, 3.389], [5.273, 6.586, 5.774], [8.658, 8.398, 9.814], [5.951, 2.465, 6.429], [4.383, 6.758, 8.462], [6.912, 4.524, 5.114], [4.544, 3.382, 4.246], [9.682, 10.307, 0.767], [1.554, 10.405, 1.511], [8.114, 1.009, 8.928], [8.649, 10.225, 3.834], [8.803, 5.236, 1.533], [1.078, 1.09, 9.847], [3.233, 1.396, 5.769], [4.717, 0.864, 8.479], [5.961, 5.064, 7.568], [0.134, 0.529, 7.621], [5.947, 9.006, 9.131], [10.066, 2.927, 8.721], [0.338, 2.206, 1.554], [0.147, 1.561, 4.305], [7.41, 8.085, 4.736], [8.532, 6.016, 4.003], [2.121, 2.931, 3.516], [3.828, 8.629, 4.387], [3.245, 8.615, 9.907], [4.118, 9.308, 7.213], [5.234, 0.029, 4.97], [5.21, 4.818, 0.049], [3.863, 4.422, 1.968], [1.982, 5.682, 0.414], [7.415, 3.536, 8.687], [1.624, 10.08, 5.634], [9.39, 5.879, 9.123]], "Si": [[0.443, 0.813, 0.792], [3.032, 0.422, 1.784], [0.693, 1.851, 8.5], [3.708, 8.253, 0.903], [7.476, 2.239, 9.74], [0.58, 9.564, 6.814], [8.351, 7.052, 8.955], [4.497, 5.81, 7.042], [5.408, 10.025, 8.056], [9.237, 6.451, 2.55], [1.105, 5.828, 4.129], [2.474, 3.958, 7.957], [8.196, 3.745, 1.799], [9.473, 8.69, 0.672], [3.269, 4.085, 3.445], [1.318, 6.852, 1.288], [1.361, 6.634, 6.902], [7.798, 8.992, 3.286]]}}, "structure_relaxed_by_dft": {"cubic_cell_side_angstrom": 10.511, "positions_angstrom": {"Al": [[6.294, 3.39, 3.896], [0.303, 2.928, 3.151], [4.016, 6.882, 4.486], [9.529, 5.256, 5.3], [6.714, 6.277, 4.636], [3.083, 8.124, 8.191], [4.297, 1.975, 9.813], [8.809, 1.412, 4.188], [3.585, 10.036, 5.631], [10.033, 4.579, 8.196], [8.8, 0.526, 7.412], [3.349, 4.599, 0.221], [1.89, 1.242, 4.59], [5.497, 7.439, 9.731], [6.568, 1.013, 5.582], [5.342, 5.582, 1.718], [7.832, 8.652, 6.333], [4.843, 9.748, 3.4], [6.304, 4.792, 9.257], [7.127, 3.87, 6.818], [4.251, 2.797, 6.014]], "N": [[0.376, 6.542, 5.499], [8.673, 8.02, 2.11], [3.193, 3.437, 9.391], [1.238, 5.181, 7.82], [2.756, 5.579, 4.064], [4.976, 7.206, 0.913], [0.41, 6.373, 2.65], [3.652, 4.311, 6.78], [1.249, 8.236, 7.635]], "O": [[0.199, 4.381, 4.255], [6.966, 1.797, 4.001], [8.908, 4.471, 6.723], [6.379, 9.396, 2.717], [8.3, 2.814, 0.497], [6.792, 10.091, 6.941], [3.556, 1.571, 0.856], [9.403, 9.444, 6.545], [6.96, 6.413, 9.615], [8.352, 1.435, 5.984], [6.638, 4.112, 2.301], [2.499, 7.774, 1.871], [4.113, 9.689, 1.669], [5.979, 2.134, 10.283], [3.137, 0.519, 3.42], [3.006, 6.833, 6.543], [0.286, 7.812, 0.459], [1.733, 2.52, 7.472], [8.941, 2.991, 3.054], [7.932, 7.333, 7.396], [5.448, 6.253, 3.392], [5.275, 6.581, 5.775], [8.641, 8.394, 9.783], [5.952, 2.464, 6.426], [4.372, 6.749, 8.456], [6.914, 4.522, 5.112], [4.546, 3.392, 4.256], [9.661, 10.303, 0.759], [1.55, 10.39, 1.517], [8.097, 0.986, 8.921], [8.658, 10.211, 3.832], [8.786, 5.23, 1.512], [1.086, 1.066, 9.827], [3.237, 1.391, 5.767], [4.712, 0.867, 8.463], [5.953, 5.047, 7.563], [0.126, 0.521, 7.61], [5.943, 8.989, 9.119], [10.058, 2.92, 8.734], [0.347, 2.212, 1.548], [0.148, 1.562, 4.305], [7.395, 8.076, 4.718], [8.517, 6.01, 3.988], [2.121, 2.928, 3.521], [3.829, 8.621, 4.385], [3.248, 8.616, 9.892], [4.117, 9.295, 7.202], [5.235, 0.034, 4.969], [5.197, 4.808, 0.05], [3.854, 4.413, 1.967], [1.991, 5.688, 0.399], [7.413, 3.524, 8.676], [1.623, 10.068, 5.629], [9.384, 5.874, 9.111]], "Si": [[0.444, 0.813, 0.789], [3.027, 0.427, 1.791], [0.693, 1.842, 8.487], [3.708, 8.251, 0.904], [7.464, 2.222, 9.728], [0.576, 9.547, 6.809], [8.334, 7.038, 8.939], [4.492, 5.798, 7.038], [5.405, 10.01, 8.044], [9.221, 6.443, 2.533], [1.101, 5.83, 4.118], [2.463, 3.952, 7.943], [8.184, 3.739, 1.793], [9.448, 8.686, 0.661], [3.268, 4.085, 3.45], [1.313, 6.852, 1.275], [1.355, 6.627, 6.891], [7.797, 8.988, 3.276]]}}, "run_times": ["melt and quench on the learned potential PET-MAD-S 1.6 (with VASP's single points, to correct its pressure), 6 runs (97 to 102 atoms): 3,595 to 14,455 s each on 4 vCPUs (AMD EPYC, Intel Xeon).", "r²SCAN+rVV10 relaxation in VASP, 6 runs (97 to 102 atoms): 211 to 475 s each on 16 vCPUs (AMD EPYC, Intel Xeon).", "r²SCAN response to a field in VASP, 4 runs (99 to 102 atoms): 532 to 2,235 s each on 16 vCPUs (AMD EPYC, Intel Xeon).", "r²SCAN+rVV10 force constants in VASP, 4 runs (99 to 102 atoms): 295 to 705 s each on 16 vCPUs (AMD EPYC, Intel Xeon).", "r²SCAN+rVV10 elastic constants in VASP, 6 runs (97 to 102 atoms): 428 to 871 s each on 16 vCPUs (AMD EPYC, Intel Xeon).", "HSE06 levels in VASP, 4 runs (99 to 102 atoms): 140 to 185 s each on 16 vCPUs (AMD EPYC).", "r²SCAN optical spectrum in VASP, 4 runs (99 to 102 atoms): 440 to 639 s each on 16 vCPUs (AMD EPYC).", "r²SCAN response to a field in VASP (again, by damped steps, as the Born charges had missed their sum rule) (102 atoms): 2,132 s on 16 vCPUs (AMD EPYC)."]}